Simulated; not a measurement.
{"material": "amorphous Sc₀.₆Ti₀.₄O₁.₇ on Ge", "family": "amorphous insulators on silicon, germanium and other cubic channels", "design": {"channel": "Ge", "host": "Sc", "guest": "Ti", "share": 0.4, "nitrogen": 0}, "what": "one periodic stack of amorphous Sc₀.₆Ti₀.₄O₁.₇ and Ge(001), with two interfaces", "formula": "Sc28Ti19Ge88O96", "method": "A stack is periodic, with two abrupt interfaces on Ge(001), and has no native oxide, interlayer, hydrogen or fixed charge. The insulator has just enough extra anions to take the electrons of the faces' cut bonds. The insulator was melted and quenched between the faces by the learned potential PET-MAD, with every mass set to 25 u, under restraints that keep the channel whole, its back bonds free of anions, the anions apart and the film unpolarised. Then r²SCAN relaxed it for up to about eight steps at one k-point, with the channel's inner planes held, and lined up the two sides by the potentials at their atoms. The insulator's edges are medians over 6 cells of the glass alone, which PET-MAD quenched and r²SCAN relaxed. They are from PBE0 with 1/ε∞ of exact exchange, in one snapshot of PET-MAD's zero-point and 300 K vibrations. The channel's edges are HSE06's at r²SCAN's lattice, with the valence edge raised as spin–orbit coupling raises r²SCAN's. The code is our DFT code, but for the channel's lattice and spin–orbit shift and the glass's ε∞, which are VASP's.", "check_against_measurements": {"summary": "This method failed its check, against internal photoemission from one group on 12 channels and photoemission from seven groups on silicon. Between channels, a change in the insulator's conduction edge over the channel's valence edge was 0.68 eV off (root mean square), where 0.5 was allowed and predicting no change gives 0.70. A change of insulator was 0.69 eV off for electrons, against 0.64, and 0.87 for holes, against 0.92. Without silica, both were about twice as far off as predicting no change. Against internal photoemission, the conduction edges of insulators other than silica lay 0.5 eV too low on silicon, on average, and 0.5 eV too high on germanium. Barriers for holes were 0.7 eV too high on average, and Al₂O₃'s and HfO₂'s on silicon 0.9 to 2.3 eV too high. Nine of the alloy channels weren't compared, SiGe among them. The channel's gap, which the barrier for electrons subtracts, is unchecked, as are the density, the permittivity and the bonds.", "properties": {}}, "caveats": ["The potential feels no long-range field, and it sets where the ions near the interface end up, and so the interface's dipole. Melting eight pairs again in r²SCAN moved their mean barriers by up to 0.7 eV, and the standard errors leave that out.", "A stack has a gap if r²SCAN gives it over 0.3 eV at its one k-point. The others are averaged in, and the mean is unsound if they are the majority.", "By our own rule, a cell is partly crystallised if its cations' strongest Bragg peak is over half a perfect crystal's. Glassy ones have 0.15 to 0.4 of it, and some lie between.", "The hybrid's gaps of these glasses can miss those of real films by about 2 eV either way. Silica's is 9.9 eV against a measured 8.9 (Afanas'ev and Stesmans, 2000)."], "this_stack": {"electron_barrier_ev": 1.552, "hole_barrier_ev": 3.063, "r2scan_gap_at_one_k_point_ev": 0.841}, "mean_of_all_stacks": {"electron_barrier_ev": 1.758, "hole_barrier_ev": 2.856, "percent_with_a_gap": 90.0}, "partly_crystallised": false, "strongest_bragg_peak_of_the_cations": 0.32, "mean_atom_of_the_channel_faces": {"bonds_to_insulator_anions": 2.062, "bonds_to_insulator_cations": 0.0, "bonds_along_the_face": 0.0, "share_with_under_four_bonds": 0.0}, "largest_force_left_ev_angstrom": 0.046, "quench_ps": 14.7, "structure_from_learned_potential": {"lattice_angstrom": [[11.361, 0.0, 0.0], [0.0, 11.361, 0.0], [0.0, 0.0, 31.055]], "sites_fractional": [["Ge", 0.0211, 0.0131, 0.4652], ["Ge", 0.2357, 0.227, 0.4529], ["Ge", 0.9675, 0.4843, 0.466], ["Ge", 0.277, 0.7535, 0.4596], ["Ge", 0.4797, 0.9682, 0.4556], ["Ge", 0.761, 0.2715, 0.4521], ["Ge", 0.524, 0.5115, 0.455], ["Ge", 0.7226, 0.7275, 0.4576], ["Ge", 0.1184, 0.382, 0.4169], ["Ge", 0.3773, 0.1159, 0.4101], ["Ge", 0.127, 0.8691, 0.4174], ["Ge", 0.3801, 0.6202, 0.411], ["Ge", 0.6282, 0.3798, 0.4064], ["Ge", 0.878, 0.1181, 0.4155], ["Ge", 0.6221, 0.8664, 0.41], ["Ge", 0.8724, 0.624, 0.4149], ["Ge", 0.9996, 0.25, 0.3687], ["Ge", 0.2458, 0.9939, 0.3668], ["Ge", 0.9997, 0.7497, 0.3695], ["Ge", 0.2474, 0.4983, 0.3681], ["Ge", 0.4992, 0.2487, 0.366], ["Ge", 0.7501, 0.9984, 0.3681], ["Ge", 0.4974, 0.747, 0.3645], ["Ge", 0.755, 0.5046, 0.3646], ["Ge", 0.125, 0.125, 0.3201], ["Ge", 0.375, 0.375, 0.3201], ["Ge", 0.125, 0.625, 0.3201], ["Ge", 0.375, 0.875, 0.3201], ["Ge", 0.625, 0.125, 0.3201], ["Ge", 0.875, 0.375, 0.3201], ["Ge", 0.625, 0.625, 0.3201], ["Ge", 0.875, 0.875, 0.3201], ["Ge", 0.0, 0.0, 0.2744], ["Ge", 0.25, 0.25, 0.2744], ["Ge", 0.0, 0.5, 0.2744], ["Ge", 0.25, 0.75, 0.2744], ["Ge", 0.5, 0.0, 0.2744], ["Ge", 0.75, 0.25, 0.2744], ["Ge", 0.5, 0.5, 0.2744], ["Ge", 0.75, 0.75, 0.2744], ["Ge", 0.125, 0.375, 0.2286], ["Ge", 0.375, 0.125, 0.2286], ["Ge", 0.125, 0.875, 0.2286], ["Ge", 0.375, 0.625, 0.2286], ["Ge", 0.625, 0.375, 0.2286], ["Ge", 0.875, 0.125, 0.2286], ["Ge", 0.625, 0.875, 0.2286], ["Ge", 0.875, 0.625, 0.2286], ["Ge", 0.0, 0.25, 0.1829], ["Ge", 0.25, 0.0, 0.1829], ["Ge", 0.0, 0.75, 0.1829], ["Ge", 0.25, 0.5, 0.1829], ["Ge", 0.5, 0.25, 0.1829], ["Ge", 0.75, 0.0, 0.1829], ["Ge", 0.5, 0.75, 0.1829], ["Ge", 0.75, 0.5, 0.1829], ["Ge", 0.125, 0.125, 0.1372], ["Ge", 0.375, 0.375, 0.1372], ["Ge", 0.125, 0.625, 0.1372], ["Ge", 0.375, 0.875, 0.1372], ["Ge", 0.625, 0.125, 0.1372], ["Ge", 0.875, 0.375, 0.1372], ["Ge", 0.625, 0.625, 0.1372], ["Ge", 0.875, 0.875, 0.1372], ["Ge", 0.9983, 0.0048, 0.0909], ["Ge", 0.2556, 0.2504, 0.0921], ["Ge", 0.9997, 0.5047, 0.0893], ["Ge", 0.2483, 0.752, 0.0885], ["Ge", 0.5041, 0.9972, 0.0888], ["Ge", 0.7454, 0.2545, 0.0913], ["Ge", 0.495, 0.5081, 0.0892], ["Ge", 0.748, 0.7525, 0.0907], ["Ge", 0.1415, 0.3866, 0.0485], ["Ge", 0.39, 0.1388, 0.0447], ["Ge", 0.1298, 0.8894, 0.044], ["Ge", 0.3826, 0.6442, 0.0389], ["Ge", 0.6224, 0.3787, 0.0458], ["Ge", 0.878, 0.1405, 0.0467], ["Ge", 0.6463, 0.8908, 0.0422], ["Ge", 0.8783, 0.6376, 0.0426], ["Ge", 0.0319, 0.2461, 0.006], ["Ge", 0.245, 0.0392, 0.0015], ["Ge", 0.9697, 0.803, 0.999], ["Ge", 0.2702, 0.4935, 0.9978], ["Ge", 0.4901, 0.2802, 0.9925], ["Ge", 0.7701, 0.0319, 0.9914], ["Ge", 0.5433, 0.7472, 0.9918], ["Ge", 0.7344, 0.5184, 0.0016], ["O", 0.9422, 0.3694, 0.8807], ["Ti", 0.8644, 0.1808, 0.5861], ["Ti", 0.9979, 0.4226, 0.5644], ["O", 0.0088, 0.2191, 0.7039], ["O", 0.0928, 0.3262, 0.5363], ["Ti", 0.0657, 0.4299, 0.9164], ["Sc", 0.8199, 0.3618, 0.8359], ["Sc", 0.5533, 0.8136, 0.786], ["O", 0.8885, 0.9454, 0.8406], ["O", 0.6683, 0.233, 0.4957], ["O", 0.0298, 0.1565, 0.8353], ["O", 0.0323, 0.6447, 0.7813], ["O", 0.7755, 0.5586, 0.719], ["O", 0.8626, 0.3364, 0.5746], ["O", 0.1748, 0.54, 0.955], ["Ti", 0.168, 0.6921, 0.814], ["O", 0.5481, 0.6539, 0.6442], ["Sc", 0.2312, 0.965, 0.9019], ["Ti", 0.2983, 0.2451, 0.7782], ["O", 0.6406, 0.8023, 0.7248], ["O", 0.421, 0.8968, 0.747], ["O", 0.8449, 0.088, 0.9381], ["Sc", 0.3912, 0.1838, 0.6356], ["O", 0.1802, 0.389, 0.8833], ["Ti", 0.3112, 0.647, 0.5617], ["Sc", 0.3203, 0.4617, 0.8544], ["O", 0.8059, 0.194, 0.8656], ["O", 0.651, 0.8565, 0.5898], ["O", 0.4848, 0.1332, 0.6906], ["Sc", 0.5427, 0.2948, 0.8211], ["O", 0.4695, 0.476, 0.8155], ["O", 0.2051, 0.0252, 0.5538], ["Sc", 0.0458, 0.8222, 0.7407], ["O", 0.3748, 0.386, 0.9795], ["O", 0.0541, 0.0078, 0.8989], ["Ti", 0.6482, 0.7979, 0.8803], ["O", 0.22, 0.8011, 0.7781], ["O", 0.7593, 0.076, 0.5566], ["O", 0.2118, 0.9302, 0.711], ["O", 0.2079, 0.6731, 0.6034], ["O", 0.5318, 0.7841, 0.936], ["Sc", 0.8283, 0.1535, 0.7042], ["Sc", 0.7456, 0.0698, 0.8201], ["Ti", 0.2559, 0.9818, 0.7751], ["O", 0.3567, 0.2834, 0.8305], ["O", 0.5377, 0.6404, 0.7669], ["O", 0.4752, 0.3312, 0.6439], ["O", 0.8122, 0.8161, 0.6649], ["O", 0.112, 0.1184, 0.9917], ["O", 0.7636, 0.4713, 0.9479], ["O", 0.4286, 0.7507, 0.5698], ["Sc", 0.1294, 0.694, 0.9118], ["O", 0.7748, 0.8029, 0.5017], ["O", 0.2472, 0.6752, 0.5073], ["O", 0.3884, 0.3377, 0.7448], ["O", 0.4285, 0.883, 0.651], ["O", 0.0619, 0.773, 0.8511], ["O", 0.3105, 0.6856, 0.6955], ["O", 0.0613, 0.4465, 0.6181], ["Sc", 0.1341, 0.3484, 0.666], ["O", 0.1262, 0.1301, 0.4782], ["Ti", 0.9647, 0.8612, 0.6508], ["O", 0.229, 0.194, 0.6644], ["O", 0.0801, 0.489, 0.7086], ["Sc", 0.5434, 0.3049, 0.7053], ["O", 0.8208, 0.7552, 0.8914], ["O", 0.9386, 0.8638, 0.5903], ["O", 0.0216, 0.7987, 0.9454], ["O", 0.5445, 0.0156, 0.5042], ["Ti", 0.1846, 0.1916, 0.5461], ["O", 0.8449, 0.1603, 0.773], ["O", 0.0903, 0.9729, 0.6332], ["O", 0.4681, 0.4319, 0.4974], ["O", 0.1827, 0.1273, 0.755], ["O", 0.8663, 0.3666, 0.4757], ["O", 0.9517, 0.9652, 0.6999], ["Ti", 0.3446, 0.8403, 0.6982], ["Ti", 0.7936, 0.4178, 0.7406], ["Ti", 0.7762, 0.8822, 0.7163], ["O", 0.8746, 0.8148, 0.7603], ["O", 0.8409, 0.1495, 0.6392], ["Sc", 0.8225, 0.5776, 0.8984], ["O", 0.6972, 0.7551, 0.8215], ["O", 0.6542, 0.3979, 0.8644], ["Ti", 0.5247, 0.7923, 0.6137], ["O", 0.5815, 0.2053, 0.7629], ["O", 0.6231, 0.6179, 0.4772], ["O", 0.3015, 0.2482, 0.5045], ["O", 0.6379, 0.6184, 0.8874], ["O", 0.6056, 0.6, 0.9829], ["Sc", 0.6654, 0.1393, 0.9106], ["O", 0.5161, 0.4886, 0.7043], ["O", 0.3065, 0.0389, 0.95], ["O", 0.2537, 0.6366, 0.8621], ["O", 0.3797, 0.5035, 0.5784], ["O", 0.6909, 0.4074, 0.785], ["O", 0.6953, 0.95, 0.8886], ["O", 0.5096, 0.2029, 0.5692], ["Sc", 0.6232, 0.635, 0.7053], ["O", 0.2682, 0.4643, 0.664], ["O", 0.9846, 0.5338, 0.5197], ["O", 0.1535, 0.3369, 0.7778], ["Sc", 0.1172, 0.0758, 0.6889], ["Ti", 0.614, 0.1307, 0.5344], ["O", 0.0499, 0.7475, 0.6789], ["Sc", 0.0187, 0.2135, 0.7719], ["O", 0.7331, 0.3102, 0.7026], ["Sc", 0.5805, 0.4645, 0.9195], ["O", 0.9795, 0.9634, 0.5166], ["O", 0.2708, 0.8034, 0.9183], ["Sc", 0.4061, 0.7051, 0.8961], ["O", 0.0223, 0.139, 0.5752], ["Sc", 0.4292, 0.5004, 0.6448], ["Sc", 0.4052, 0.522, 0.7569], ["O", 0.4216, 0.5248, 0.9027], ["Sc", 0.8803, 0.7432, 0.8213], ["O", 0.8238, 0.5592, 0.8343], ["Sc", 0.4093, 0.3453, 0.547], ["O", 0.3725, 0.8697, 0.4758], ["O", 0.9335, 0.3933, 0.7756], ["O", 0.622, 0.9776, 0.7865], ["O", 0.7037, 0.0287, 0.7105], ["O", 0.5617, 0.286, 0.9409], ["Sc", 0.1666, 0.6124, 0.6609], ["O", 0.3832, 0.0931, 0.7758], ["O", 0.843, 0.8886, 0.9782], ["Ti", 0.5362, 0.0641, 0.7439], ["O", 0.282, 0.2503, 0.5853], ["Ti", 0.0646, 0.9817, 0.5733], ["Ti", 0.0456, 0.9982, 0.8352], ["Sc", 0.6363, 0.5639, 0.8227], ["O", 0.9989, 0.5759, 0.9057], ["O", 0.0141, 0.3001, 0.9524], ["Sc", 0.8899, 0.9145, 0.9105], ["O", 0.4948, 0.7937, 0.8509], ["O", 0.2362, 0.5443, 0.7866], ["O", 0.0669, 0.9646, 0.7782], ["O", 0.5954, 0.1527, 0.8508], ["Ti", 0.0828, 0.4836, 0.7647], ["Sc", 0.9568, 0.1886, 0.8989], ["O", 0.6331, 0.0714, 0.9703], ["O", 0.227, 0.9861, 0.8356], ["Sc", 0.7912, 0.8897, 0.5544]]}, "structure_after_r2scan": {"lattice_angstrom": [[11.361, 0.0, 0.0], [0.0, 11.361, 0.0], [0.0, 0.0, 31.055]], "sites_fractional": [["Ge", 0.0206, 0.0106, 0.464], ["Ge", 0.2314, 0.2246, 0.4521], ["Ge", 0.9695, 0.4811, 0.4652], ["Ge", 0.2769, 0.7523, 0.4591], ["Ge", 0.4762, 0.9667, 0.4551], ["Ge", 0.7667, 0.2707, 0.4491], ["Ge", 0.5225, 0.509, 0.4543], ["Ge", 0.7186, 0.7255, 0.4576], ["Ge", 0.1196, 0.381, 0.4167], ["Ge", 0.3752, 0.1159, 0.4105], ["Ge", 0.1273, 0.8675, 0.4175], ["Ge", 0.3798, 0.6193, 0.411], ["Ge", 0.6283, 0.3787, 0.4063], ["Ge", 0.8789, 0.115, 0.4146], ["Ge", 0.6206, 0.8662, 0.4104], ["Ge", 0.8717, 0.6238, 0.4159], ["Ge", 0.9999, 0.2492, 0.368], ["Ge", 0.2456, 0.993, 0.3664], ["Ge", 0.9991, 0.7488, 0.3688], ["Ge", 0.2476, 0.498, 0.3671], ["Ge", 0.4987, 0.2479, 0.3656], ["Ge", 0.7488, 0.997, 0.3671], ["Ge", 0.4971, 0.7466, 0.3641], ["Ge", 0.7549, 0.5045, 0.3643], ["Ge", 0.125, 0.125, 0.3201], ["Ge", 0.375, 0.375, 0.3201], ["Ge", 0.125, 0.625, 0.3201], ["Ge", 0.375, 0.875, 0.3201], ["Ge", 0.625, 0.125, 0.3201], ["Ge", 0.875, 0.375, 0.3201], ["Ge", 0.625, 0.625, 0.3201], ["Ge", 0.875, 0.875, 0.3201], ["Ge", 0.0, 0.0, 0.2744], ["Ge", 0.25, 0.25, 0.2744], ["Ge", 0.0, 0.5, 0.2744], ["Ge", 0.25, 0.75, 0.2744], ["Ge", 0.5, 0.0, 0.2744], ["Ge", 0.75, 0.25, 0.2744], ["Ge", 0.5, 0.5, 0.2744], ["Ge", 0.75, 0.75, 0.2744], ["Ge", 0.125, 0.375, 0.2286], ["Ge", 0.375, 0.125, 0.2286], ["Ge", 0.125, 0.875, 0.2286], ["Ge", 0.375, 0.625, 0.2286], ["Ge", 0.625, 0.375, 0.2286], ["Ge", 0.875, 0.125, 0.2286], ["Ge", 0.625, 0.875, 0.2286], ["Ge", 0.875, 0.625, 0.2286], ["Ge", 0.0, 0.25, 0.1829], ["Ge", 0.25, 0.0, 0.1829], ["Ge", 0.0, 0.75, 0.1829], ["Ge", 0.25, 0.5, 0.1829], ["Ge", 0.5, 0.25, 0.1829], ["Ge", 0.75, 0.0, 0.1829], ["Ge", 0.5, 0.75, 0.1829], ["Ge", 0.75, 0.5, 0.1829], ["Ge", 0.125, 0.125, 0.1372], ["Ge", 0.375, 0.375, 0.1372], ["Ge", 0.125, 0.625, 0.1372], ["Ge", 0.375, 0.875, 0.1372], ["Ge", 0.625, 0.125, 0.1372], ["Ge", 0.875, 0.375, 0.1372], ["Ge", 0.625, 0.625, 0.1372], ["Ge", 0.875, 0.875, 0.1372], ["Ge", 0.9982, 0.0037, 0.0913], ["Ge", 0.2557, 0.2492, 0.0924], ["Ge", 0.0001, 0.5027, 0.0901], ["Ge", 0.2476, 0.7506, 0.0891], ["Ge", 0.5035, 0.9963, 0.0896], ["Ge", 0.7468, 0.252, 0.0921], ["Ge", 0.4943, 0.5069, 0.0895], ["Ge", 0.7481, 0.7508, 0.0909], ["Ge", 0.137, 0.381, 0.0483], ["Ge", 0.3866, 0.1328, 0.0447], ["Ge", 0.1259, 0.8841, 0.0443], ["Ge", 0.3764, 0.6386, 0.0388], ["Ge", 0.6199, 0.3733, 0.0469], ["Ge", 0.874, 0.1341, 0.0463], ["Ge", 0.6404, 0.8853, 0.0429], ["Ge", 0.8756, 0.6307, 0.0429], ["Ge", 0.0285, 0.2378, 0.0071], ["Ge", 0.2404, 0.0323, 0.0026], ["Ge", 0.9669, 0.7942, 0.0007], ["Ge", 0.2662, 0.4859, 0.9984], ["Ge", 0.4874, 0.275, 0.9945], ["Ge", 0.7619, 0.0197, 0.9943], ["Ge", 0.5359, 0.7411, 0.9939], ["Ge", 0.7284, 0.5129, 0.0034], ["O", 0.9367, 0.3557, 0.8808], ["Ti", 0.8622, 0.1747, 0.5863], ["Ti", 0.9981, 0.4228, 0.5665], ["O", 0.9998, 0.2084, 0.7058], ["O", 0.099, 0.324, 0.5441], ["Ti", 0.0572, 0.4176, 0.9172], ["Sc", 0.8095, 0.3534, 0.8381], ["Sc", 0.5438, 0.8029, 0.7871], ["O", 0.8799, 0.9318, 0.842], ["O", 0.6758, 0.2311, 0.4931], ["O", 0.0219, 0.1408, 0.8368], ["O", 0.0203, 0.6297, 0.7844], ["O", 0.7657, 0.5465, 0.7208], ["O", 0.8666, 0.3311, 0.5763], ["O", 0.1704, 0.5294, 0.9551], ["Ti", 0.1576, 0.6798, 0.815], ["O", 0.5377, 0.6421, 0.6458], ["Sc", 0.2244, 0.9519, 0.9033], ["Ti", 0.2883, 0.233, 0.7793], ["O", 0.6322, 0.79, 0.7259], ["O", 0.4082, 0.8826, 0.7489], ["O", 0.8374, 0.0747, 0.9389], ["Sc", 0.3781, 0.1736, 0.6385], ["O", 0.1725, 0.3761, 0.8844], ["Ti", 0.3052, 0.6369, 0.561], ["Sc", 0.3111, 0.451, 0.8556], ["O", 0.7979, 0.1827, 0.8663], ["O", 0.6396, 0.849, 0.5932], ["O", 0.4739, 0.1206, 0.6923], ["Sc", 0.5334, 0.2838, 0.8225], ["O", 0.46, 0.4659, 0.8164], ["O", 0.1989, 0.0136, 0.5529], ["Sc", 0.0372, 0.8122, 0.7401], ["O", 0.3771, 0.3843, 0.9805], ["O", 0.0468, 0.9933, 0.9002], ["Ti", 0.6392, 0.7883, 0.8817], ["O", 0.2072, 0.7878, 0.778], ["O", 0.7552, 0.0711, 0.5576], ["O", 0.2006, 0.9188, 0.7116], ["O", 0.2018, 0.6638, 0.6026], ["O", 0.5241, 0.7754, 0.9376], ["Sc", 0.8202, 0.1411, 0.7049], ["Sc", 0.7377, 0.0566, 0.8214], ["Ti", 0.2452, 0.9684, 0.7761], ["O", 0.3485, 0.2732, 0.8312], ["O", 0.5277, 0.6299, 0.7681], ["O", 0.4639, 0.3192, 0.6463], ["O", 0.8038, 0.8084, 0.6649], ["O", 0.1119, 0.1152, 0.9906], ["O", 0.7552, 0.4641, 0.9497], ["O", 0.4224, 0.7392, 0.5706], ["Sc", 0.122, 0.6803, 0.9132], ["O", 0.765, 0.7986, 0.5035], ["O", 0.2463, 0.6706, 0.5065], ["O", 0.3764, 0.3269, 0.7458], ["O", 0.4168, 0.8699, 0.6526], ["O", 0.0534, 0.7622, 0.8524], ["O", 0.2974, 0.6721, 0.6963], ["O", 0.0538, 0.4533, 0.6221], ["Sc", 0.1216, 0.3406, 0.6688], ["O", 0.1213, 0.1305, 0.4786], ["Ti", 0.9561, 0.8538, 0.6501], ["O", 0.2166, 0.1875, 0.6651], ["O", 0.069, 0.478, 0.7112], ["Sc", 0.5333, 0.2946, 0.707], ["O", 0.8102, 0.7474, 0.8934], ["O", 0.9274, 0.8587, 0.5897], ["O", 0.0151, 0.7867, 0.9467], ["O", 0.5434, 0.0155, 0.5033], ["Ti", 0.1832, 0.1801, 0.5453], ["O", 0.8369, 0.143, 0.7735], ["O", 0.0795, 0.9664, 0.6326], ["O", 0.4636, 0.4308, 0.4969], ["O", 0.174, 0.1157, 0.7557], ["O", 0.8718, 0.3615, 0.4747], ["O", 0.9461, 0.9542, 0.7006], ["Ti", 0.3324, 0.8256, 0.6994], ["Ti", 0.7839, 0.4055, 0.7422], ["Ti", 0.7669, 0.8709, 0.7166], ["O", 0.867, 0.8031, 0.7607], ["O", 0.8443, 0.1399, 0.6396], ["Sc", 0.8131, 0.5719, 0.901], ["O", 0.6886, 0.7447, 0.8227], ["O", 0.6432, 0.3878, 0.8661], ["Ti", 0.5137, 0.7805, 0.6156], ["O", 0.5698, 0.1953, 0.7642], ["O", 0.6195, 0.6159, 0.477], ["O", 0.2961, 0.2453, 0.504], ["O", 0.6286, 0.6084, 0.8889], ["O", 0.6024, 0.5972, 0.9849], ["Sc", 0.659, 0.1263, 0.9118], ["O", 0.5056, 0.4768, 0.7059], ["O", 0.3012, 0.0254, 0.9511], ["O", 0.2451, 0.6254, 0.863], ["O", 0.3707, 0.4928, 0.5794], ["O", 0.6805, 0.3967, 0.7865], ["O", 0.6846, 0.9412, 0.889], ["O", 0.5208, 0.2134, 0.5655], ["Sc", 0.6132, 0.6225, 0.7067], ["O", 0.2573, 0.4525, 0.6656], ["O", 0.9885, 0.5262, 0.5196], ["O", 0.1429, 0.3242, 0.7797], ["Sc", 0.1066, 0.0647, 0.689], ["Ti", 0.6169, 0.1323, 0.5316], ["O", 0.0409, 0.7382, 0.6777], ["Sc", 0.009, 0.1995, 0.7735], ["O", 0.7234, 0.2968, 0.7047], ["Sc", 0.5722, 0.4537, 0.9215], ["O", 0.9782, 0.9558, 0.5148], ["O", 0.2626, 0.7907, 0.92], ["Sc", 0.3984, 0.6935, 0.8978], ["O", 0.0169, 0.13, 0.5732], ["Sc", 0.4176, 0.4889, 0.6456], ["Sc", 0.394, 0.5113, 0.7579], ["O", 0.4142, 0.5139, 0.9034], ["Sc", 0.8712, 0.7315, 0.8219], ["O", 0.8131, 0.5481, 0.8369], ["Sc", 0.4059, 0.3401, 0.5455], ["O", 0.3712, 0.8679, 0.4764], ["O", 0.9222, 0.3791, 0.7778], ["O", 0.6129, 0.9671, 0.787], ["O", 0.6965, 0.0171, 0.711], ["O", 0.5565, 0.2756, 0.9426], ["Sc", 0.1502, 0.598, 0.6583], ["O", 0.3733, 0.0812, 0.7773], ["O", 0.8408, 0.8796, 0.9806], ["Ti", 0.5232, 0.0541, 0.7457], ["O", 0.2881, 0.2278, 0.5841], ["Ti", 0.0565, 0.9721, 0.5713], ["Ti", 0.0363, 0.9823, 0.8366], ["Sc", 0.625, 0.5534, 0.8242], ["O", 0.9897, 0.5635, 0.9072], ["O", 0.0036, 0.2901, 0.9534], ["Sc", 0.8844, 0.9038, 0.9132], ["O", 0.4864, 0.781, 0.8519], ["O", 0.2257, 0.532, 0.788], ["O", 0.0586, 0.9525, 0.7793], ["O", 0.5875, 0.1421, 0.8519], ["Ti", 0.0718, 0.4704, 0.7672], ["Sc", 0.9487, 0.1763, 0.8998], ["O", 0.6275, 0.0644, 0.9722], ["O", 0.2193, 0.9707, 0.8364], ["Sc", 0.7762, 0.8841, 0.5561]]}, "definitions": "The barrier for holes is the channel's valence edge less the insulator's, and that for electrons is the insulator's conduction edge less the channel's. By our own rule, the glass's valence edge passes over one filled level for every 20 anions, which in oxides usually puts it 0.2 to 0.7 eV under the highest, and with nitrogen can put it further. Its conduction edge passes over up to as many empty levels that are spread over fewer than ten atoms.", "run_times": ["r²SCAN and HSE06 on the channel's crystal in our DFT code (8 atoms): 44 s on 16 vCPUs (Intel Xeon).", "melt, quench and vibrations of the glass with PET-MAD, 6 runs (108 atoms): 1,281 to 2,616 s each on 4 vCPUs (AMD EPYC, Intel Xeon).", "r²SCAN relaxation of the glass in our DFT code, 6 runs (108 atoms): 129 to 663 s each on 16 vCPUs (AMD EPYC, Intel Xeon).", "levels of the glass in our DFT code, once with HSE06 and twice with dielectric-dependent PBE0, 6 runs (108 atoms): 391 to 522 s each on 16 vCPUs (AMD EPYC, Intel Xeon).", "melt and quench of the insulator on the channel with PET-MAD, 10 runs (231 atoms): 575 to 1,794 s each on 16 vCPUs (AMD EPYC, Intel Xeon).", "r²SCAN relaxation of the stack in our DFT code, 10 runs (231 atoms): 480 to 847 s each on 16 vCPUs (Intel Xeon)."]}